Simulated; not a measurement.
{"material": "amorphous Ni₅₀B₃₃W₁₇", "nominal_atomic_percent": {"B": 33.0, "Ni": 50.0, "W": 17.0}, "how_its_cells_were_made": "The learned potential PET-MAD-S 1.6 cooled 6 melts of about 100 atoms (starting temperature 3700 to 4000 K) at 100 to 110 K/ps, with its pressure corrected to DFT's, to 45% of their starting temperature, and then to 300 K in a few ps. VASP, in r²SCAN at one k-point, without spin, then relaxed each glass's atoms and volume at 0 K. So fast a quench leaves more disorder than a real glass has, and the composition may really crystallise or unmix.", "cell": "Number 2 of 6. One cell's values scatter about the glass's.", "atoms_in_the_cell": {"B": 34, "Ni": 51, "W": 17}, "structure": {"method": "A learned potential's quench, relaxed in r²SCAN by VASP.", "cubic_cell_side_angstrom": 10.026, "positions_angstrom": {"B": [[1.45, 1.16, 1.36], [4.56, 8.91, 2.9], [1.81, 9.71, 5.63], [9.79, 8.1, 1.64], [2.34, 2.61, 7.24], [4.91, 9.93, 9.32], [3.59, 6.18, 4.91], [7.4, 2.24, 0.2], [1.92, 2.77, 5.56], [5.06, 0.04, 7.44], [0.07, 4.88, 8.98], [4.27, 2.88, 0.5], [5.26, 3.08, 3.18], [9.88, 6.02, 5.97], [2.26, 6.95, 3.97], [6.85, 5.2, 8.55], [5.53, 9.85, 5.68], [9.67, 3.22, 9.34], [8.02, 3.11, 6.18], [4.97, 2.92, 4.94], [9.26, 6.38, 1.95], [4.13, 2.13, 2.13], [6.73, 6.55, 7.14], [3.37, 6.04, 1.25], [3.01, 5.47, 8.13], [1.01, 4.15, 2.41], [9.63, 7.65, 5.17], [9.57, 1.8, 8.28], [8.71, 3.02, 1.2], [6.22, 8.54, 0.04], [9.29, 0.42, 3.91], [1.15, 8.02, 8.22], [2.92, 8.37, 2.83], [8.11, 9.29, 8.22]], "Ni": [[5.39, 6.7, 5.69], [3.46, 0.87, 0.53], [8.68, 4.64, 5.06], [2.56, 5.15, 3.07], [1.35, 7.88, 6.18], [5.71, 1.38, 0.87], [2.38, 2.97, 1.39], [6.77, 3.54, 1.81], [6.35, 9.21, 1.96], [6.53, 4.56, 6.35], [7.83, 6.79, 5.42], [4.98, 4.81, 4.25], [0.79, 3.71, 4.28], [7.87, 3.13, 8.2], [9.2, 7.82, 7.25], [5.05, 8.11, 8.32], [8.6, 5.48, 7.57], [8.43, 1.03, 6.97], [4.5, 6.8, 2.95], [9.44, 1.41, 0.29], [6.86, 8.78, 6.75], [7.44, 0.32, 4.81], [3.31, 6.9, 6.92], [2.57, 6.89, 9.42], [8.16, 9.42, 0.23], [9.68, 9.57, 5.59], [1.73, 7.11, 1.88], [1.82, 5.42, 5.49], [7.67, 7.36, 1.17], [1.15, 8.65, 3.86], [3.72, 4.67, 9.79], [1.03, 1.14, 6.76], [1.2, 5.09, 0.72], [1.24, 1.17, 4.34], [10.01, 9.73, 8.44], [4.51, 4.35, 1.91], [3.21, 2.84, 3.89], [8.98, 4.39, 2.66], [9.06, 2.18, 4.74], [6.94, 3.11, 4.23], [0.04, 10.01, 2.19], [0.21, 6.27, 3.8], [7.37, 7.36, 8.83], [5.95, 3.62, 9.52], [6.71, 0.77, 8.75], [0.2, 2.32, 2.43], [1.03, 6.03, 7.69], [2.87, 0.38, 2.79], [1.86, 4.0, 8.67], [5.07, 5.66, 8.02], [6.11, 8.37, 4.26]], "W": [[4.04, 8.37, 0.8], [0.16, 3.55, 6.9], [8.46, 8.34, 3.39], [4.23, 2.07, 8.4], [8.3, 4.95, 0.22], [3.64, 8.56, 4.94], [9.79, 7.07, 9.74], [5.65, 6.16, 0.55], [3.56, 1.11, 5.85], [2.85, 9.49, 8.12], [1.61, 1.63, 9.13], [1.45, 9.16, 0.38], [3.81, 4.08, 6.48], [7.81, 1.24, 2.4], [7.0, 5.92, 3.12], [6.1, 1.91, 6.49], [5.26, 0.91, 3.7]]}}, "density": {"method": "The volume that VASP's r²SCAN gave after the learned potential's quench.", "known_error": "Against 31 measured amorphous metals it was 3% high on average, and its root-mean-square error in a change was 9%.", "g_per_cm3": 10.7}, "resistivity": {"method": "Calculated by the Kubo–Greenwood formula, in r²SCAN without spin, by our plane-wave PAW DFT code, at 500 eV on a shifted 3×3×3 mesh. The formula's delta function is broadened to a half-width of 0.1 eV at 1/e of its height. The conductivity is averaged over the axes. The structure is VASP's relaxed one, with no thermal motion, so the temperature enters only by the Fermi function. Spin–orbit coupling, localisation beyond the cell, and a real sample's impurities, voids and surfaces are left out.", "known_error": "It narrowly missed our bar on 93 measured amorphous metals with under 40% of Mn, Fe and Co. It was about 10% low on average, and the root-mean-square error of the logarithm was 26% (32% among films), against 53% for one constant. By a split made afterwards, the 71 that are based on transition metals give 21% against 28%, with 83% of clearly different pairs in the right order, where our bar is 85%. All ten that measure over 300 µΩ cm came out at 0.4 to 0.7 of that. Only one of the 93 held nitrogen, and none was a boride or phosphide of an early transition metal.", "at_300_k_microohm_cm": 155.0, "at_other_broadenings_microohm_cm": {"0.05 eV": 165.0, "0.2 eV": 150.0, "0.4 eV": 153.0}, "notes_on_the_results": {"cautions": ["Among the checked alloys that were calculated at 100 to 200 µΩ cm, one constant did as well as this method (22%), so a small difference from another such alloy may not be real."]}}, "density_of_states": {"method": "Our sums over the same levels, in r²SCAN without spin, by our plane-wave PAW DFT code, each broadened by exp(−x²/s²) with s = 0.15 eV, and counting both spins.", "known_error": "It wasn't checked against measurements. A measured Sommerfeld coefficient is larger than the bare one, by the electrons' coupling to vibrations and spins.", "at_the_fermi_level_per_ev_and_atom": 0.55}, "run_times": ["r²SCAN ground state and Kubo–Greenwood sums in our DFT code (102 atoms): 129 s on 16 vCPUs (AMD EPYC)."]}